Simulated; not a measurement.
{"formula": "NaBaP", "space_group": "P-62m", "property": "Pockels effect", "method": {"name": "r²SCAN perturbation theory for χ⁽²⁾, the Raman tensors and the Born charges, and r²SCAN+rVV10 finite displacements for the vibrations at Γ, in a clamped cell at 0 K and at low optical frequency", "program": "The DFT code, with our own scripts for combining those by Veithen, Gonze and Ghosez's formula", "known_error": "In our tests on three crystals whose gaps in r²SCAN are under 1.5 eV, CdSe's r was 0.9 times the measured one, GaAs's 1.4 times, and CuCl's had the wrong sign."}, "notes": ["r is in Voigt's notation, with x along a and z along c. Symmetry gives the entries that aren't listed, and all change sign in the inverted crystal.", "Each largest value is over all polarisations of the light and directions of the field. The field's sense, which isn't given, is the one that makes r positive, and its parts' signs follow that.", "A field E changes the refractive index n by −n³rE/2.", "The remaining notes are on the crystal's structure and ground state.", "The gap in r²SCAN+rVV10 is typically 20 to 30% too narrow, by our tests."], "values": {"largest_r_pm_per_V": 6.08, "largest_n3r_pm_per_V": 119, "largest_n3r_over_the_permittivity_along_the_field_pm_per_V": 7.07, "of_the_largest_r": {"light_polarised": "along a", "field": "along a", "electrons_part_pm_per_V": 2.91, "ions_part_pm_per_V": 3.17, "clamped_permittivity_along_the_field": 16.9, "vibrations_that_give_most": [{"frequency_cm-1": 188, "part_pm_per_V": 1.1, "kinetic_energy": "85% on P and 15% on Na"}, {"frequency_cm-1": 167, "part_pm_per_V": 0.94, "kinetic_energy": "54% on Na and 41% on P"}, {"frequency_cm-1": 170, "part_pm_per_V": 0.66, "kinetic_energy": "65% on Na and 33% on P"}]}, "r_pm_per_V": {"r11": -6.08}, "electrons_parts_pm_per_V": {"r11": -2.91}, "ions_parts_pm_per_V": {"r11": -3.17}, "refractive_indices_for_light_polarised": {"across c": 2.696, "along c": 2.72}}, "structure": {"cell": {"a": 7.902, "c": 4.67}, "sites": [["Na", "3f", 0.2417, 0, 0], ["Ba", "3g", 0.5859, 0, 0.5], ["P", "1b", 0, 0, 0.5], ["P", "2c", "1/3", "2/3", 0]], "relaxed_in": "r²SCAN+rVV10", "starting_structure": "a measured one from the Crystallography Open Database"}, "ground_state": {"method": "r²SCAN+rVV10", "program": "dft", "energy_above_hull_meV_per_atom": 0, "magnetic_order": "none"}, "notes_on_the_results": {"notes": ["The electrons' response keeps r²SCAN's own gap, which is about 1.2 eV on its k-mesh, though a mesh can miss the band edges. The cell is clamped, as above its acoustic resonances, so the part that a piezoelectric strain adds is left out.", "The product n³r is largest for about the same light and field as r.", "The ratio of n³r to the clamped permittivity along the field is largest for about the same light and field as r."]}, "run_times": {"this_property": ["r²SCAN DFPT Raman tensors and χ⁽²⁾ with their ground state (9 atoms, 45 k-points, 588-point k-mesh for the density and further k-points of its own for the field's response): 2.3 min on 16 vCPUs (AMD EPYC).", "r²SCAN+rVV10 finite-difference Γ-point phonons with their ground state (9 atoms, 112 k-points): 43 s on 16 vCPUs (AMD EPYC).", "r²SCAN DFPT permittivity and Born charges with their ground state (9 atoms, 112 k-points, further k-points of its own for the field's response): 29 s on 16 vCPUs (AMD EPYC).", "Together these used 56 vCPU-minutes."]}}